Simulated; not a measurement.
{"series": "Wet etching by acetic acid, with 3 further water molecules: Si–OH, with OH or OSiH₃ on the centre", "what_changes": "the number of OSiH₃ groups on the centre", "about": "These values are gathered from the members' own records, and the series may have further members that aren't given here. A pair of members is compared in the methods that have both. The methods disagree on it if two put it in opposite orders, each by more than any stated margin, and it's otherwise too close to tell if one is within that margin. Signs are counted likewise. A percentage is null where the mean size is within the margin. Agreement between methods doesn't show that they're right.", "quantities": [{"quantity": "the free-energy barrier at 25 °C, in kJ/mol, as the largest rise from the separate reactants, their complex or an intermediate", "methods_and_checks": ["Each cluster is a free molecule, whose name gives the bond that breaks after a dash, or as atoms 1 and 2 of its SMILES, and one step's rate isn't a film's etch rate. The functionals' values are def2-TZVPD single points by PySCF 2.15.1, in SMD water unless another continuum is named, on B3LYP-D4's structures, which a learned potential proposed, and with B3LYP-D4's vibrations. Any CCSD(T) is Psi4 1.11's DLPNO, with MP2's correction to the basis limit and ωB97M-V's solvation. The separate reactants are the cluster alone, and the etchant with its waters, each at 1 mol/L but for water, which is pure. Every method's barrier is along the path whose top is the lowest found by ωB97M-V, though it may start from a minimum beside that path, and every method's highest free energy is on that same path, which needn't be the lowest by the other methods. These calculations missed their check against measurements. ωB97M-V's barriers are 13 kJ/mol (17%) off on average for molecules in water, and order 49 of 53 clearly different pairs rightly, but its differences are about as far off as the measured ones are large. Against films' etch rates it's 27 kJ/mol (30%) off for Si, Ge and their compounds, and 44 (54%) too low for metals' oxides. It orders only 24 of 35 clear pairs of films rightly, and wrongly makes nitride faster than silica in dilute HF, and Ge slower than Si in H₂O₂."], "members": [{"member": "Si(OH)₃–OH", "note": "Associative. Its record lists a doubt.", "ωB97M-V": 69.8, "PBE0-D3(BJ)": 65.5, "r²SCAN-D4": 60.7, "LC-ωPBE-D3(BJ)": 68.6, "ωB97M-V in C-PCM": 76.5}, {"member": "Si(OSiH₃)₃–OH", "note": "Associative.", "ωB97M-V": 64.5, "PBE0-D3(BJ)": 72.3, "r²SCAN-D4": 66.5, "LC-ωPBE-D3(BJ)": 67.8, "ωB97M-V in C-PCM": 66.1}], "agreement": {"margin": 4.0, "all methods": {"on_each_member's_sign": {"agree": 2, "disagree": 0}, "on_each_pair's_order": {"agree": 0, "disagree": 1}}, "PBE0-D3(BJ) against ωB97M-V": {"on_each_member's_sign": {"agree": 2, "disagree": 0}, "on_each_pair's_order": {"agree": 0, "disagree": 1}, "mean_difference": 1.75, "mean_absolute_difference_as_percent_of_the_mean_size": 9.0, "mean_absolute_difference_in_changes_between_members_as_percent_of_their_mean_size": 228.3}, "r²SCAN-D4 against ωB97M-V": {"on_each_member's_sign": {"agree": 2, "disagree": 0}, "on_each_pair's_order": {"agree": 0, "disagree": 1}, "mean_difference": -3.55, "mean_absolute_difference_as_percent_of_the_mean_size": 8.3, "mean_absolute_difference_in_changes_between_members_as_percent_of_their_mean_size": 209.4}, "LC-ωPBE-D3(BJ) against ωB97M-V": {"on_each_member's_sign": {"agree": 2, "disagree": 0}, "on_each_pair's_order": {"agree": 0, "disagree": 0, "too_close_to_tell": 1}, "mean_difference": 1.05, "mean_absolute_difference_as_percent_of_the_mean_size": 3.4, "mean_absolute_difference_in_changes_between_members_as_percent_of_their_mean_size": 84.9}, "ωB97M-V in C-PCM against ωB97M-V": {"on_each_member's_sign": {"agree": 2, "disagree": 0}, "on_each_pair's_order": {"agree": 1, "disagree": 0}, "mean_difference": 4.15, "mean_absolute_difference_as_percent_of_the_mean_size": 6.2, "mean_absolute_difference_in_changes_between_members_as_percent_of_their_mean_size": 96.2}}}, {"quantity": "the path's highest free energy above the separate reactants at 25 °C, in kJ/mol", "methods_and_checks": ["Each cluster is a free molecule, whose name gives the bond that breaks after a dash, or as atoms 1 and 2 of its SMILES, and one step's rate isn't a film's etch rate. The functionals' values are def2-TZVPD single points by PySCF 2.15.1, in SMD water unless another continuum is named, on B3LYP-D4's structures, which a learned potential proposed, and with B3LYP-D4's vibrations. Any CCSD(T) is Psi4 1.11's DLPNO, with MP2's correction to the basis limit and ωB97M-V's solvation. The separate reactants are the cluster alone, and the etchant with its waters, each at 1 mol/L but for water, which is pure. Every method's barrier is along the path whose top is the lowest found by ωB97M-V, though it may start from a minimum beside that path, and every method's highest free energy is on that same path, which needn't be the lowest by the other methods. These calculations missed their check against measurements. ωB97M-V's barriers are 13 kJ/mol (17%) off on average for molecules in water, and order 49 of 53 clearly different pairs rightly, but its differences are about as far off as the measured ones are large. Against films' etch rates it's 27 kJ/mol (30%) off for Si, Ge and their compounds, and 44 (54%) too low for metals' oxides. It orders only 24 of 35 clear pairs of films rightly, and wrongly makes nitride faster than silica in dilute HF, and Ge slower than Si in H₂O₂."], "members": [{"member": "Si(OH)₃–OH", "ωB97M-V": 69.8, "PBE0-D3(BJ)": 65.5, "r²SCAN-D4": 60.7, "LC-ωPBE-D3(BJ)": 68.6, "ωB97M-V in C-PCM": 76.5}, {"member": "Si(OSiH₃)₃–OH", "ωB97M-V": 64.5, "PBE0-D3(BJ)": 72.3, "r²SCAN-D4": 66.5, "LC-ωPBE-D3(BJ)": 67.8, "ωB97M-V in C-PCM": 66.1}], "agreement": {"margin": 4.0, "all methods": {"on_each_member's_sign": {"agree": 2, "disagree": 0}, "on_each_pair's_order": {"agree": 0, "disagree": 1}}, "PBE0-D3(BJ) against ωB97M-V": {"on_each_member's_sign": {"agree": 2, "disagree": 0}, "on_each_pair's_order": {"agree": 0, "disagree": 1}, "mean_difference": 1.75, "mean_absolute_difference_as_percent_of_the_mean_size": 9.0, "mean_absolute_difference_in_changes_between_members_as_percent_of_their_mean_size": 228.3}, "r²SCAN-D4 against ωB97M-V": {"on_each_member's_sign": {"agree": 2, "disagree": 0}, "on_each_pair's_order": {"agree": 0, "disagree": 1}, "mean_difference": -3.55, "mean_absolute_difference_as_percent_of_the_mean_size": 8.3, "mean_absolute_difference_in_changes_between_members_as_percent_of_their_mean_size": 209.4}, "LC-ωPBE-D3(BJ) against ωB97M-V": {"on_each_member's_sign": {"agree": 2, "disagree": 0}, "on_each_pair's_order": {"agree": 0, "disagree": 0, "too_close_to_tell": 1}, "mean_difference": 1.05, "mean_absolute_difference_as_percent_of_the_mean_size": 3.4, "mean_absolute_difference_in_changes_between_members_as_percent_of_their_mean_size": 84.9}, "ωB97M-V in C-PCM against ωB97M-V": {"on_each_member's_sign": {"agree": 2, "disagree": 0}, "on_each_pair's_order": {"agree": 1, "disagree": 0}, "mean_difference": 4.15, "mean_absolute_difference_as_percent_of_the_mean_size": 6.2, "mean_absolute_difference_in_changes_between_members_as_percent_of_their_mean_size": 96.2}}}, {"quantity": "the free energy of the whole reaction with the neutral reagent, between separate molecules with no explicit water at 25 °C, in kJ/mol", "methods_and_checks": ["Each cluster is a free molecule, whose name gives the bond that breaks after a dash, or as atoms 1 and 2 of its SMILES, and one step's rate isn't a film's etch rate. The functionals' values are def2-TZVPD single points by PySCF 2.15.1, in SMD water unless another continuum is named, on B3LYP-D4's structures, which a learned potential proposed, and with B3LYP-D4's vibrations. Any CCSD(T) is Psi4 1.11's DLPNO, with MP2's correction to the basis limit and ωB97M-V's solvation. The separate reactants are the cluster alone, and the etchant with its waters, each at 1 mol/L but for water, which is pure.", "Against eight measured equilibria, ωB97M-V's net reactions are 28 kJ/mol (109%) too favourable for the four in which HF replaces a borate's OH, and 6 (47%) off on average for the rest."], "members": [{"member": "Si(OH)₃–OH", "ωB97M-V": 23.3, "PBE0-D3(BJ)": 24.9, "r²SCAN-D4": 24.7, "LC-ωPBE-D3(BJ)": 24.1, "CCSD(T)": 22.6, "ωB97M-V in C-PCM": 23.3}, {"member": "Si(OSiH₃)₃–OH", "ωB97M-V": 20.9, "PBE0-D3(BJ)": 24.4, "r²SCAN-D4": 23.1, "LC-ωPBE-D3(BJ)": 22.1, "CCSD(T)": 20.6, "ωB97M-V in C-PCM": 21.8}], "agreement": {"margin": 4.0, "all methods": {"on_each_member's_sign": {"agree": 2, "disagree": 0}, "on_each_pair's_order": {"agree": 0, "disagree": 0, "too_close_to_tell": 1}}, "PBE0-D3(BJ) against ωB97M-V": {"on_each_member's_sign": {"agree": 2, "disagree": 0}, "on_each_pair's_order": {"agree": 0, "disagree": 0, "too_close_to_tell": 1}, "mean_difference": 2.55, "mean_absolute_difference_as_percent_of_the_mean_size": 11.5, "mean_absolute_difference_in_changes_between_members_as_percent_of_their_mean_size": null}, "r²SCAN-D4 against ωB97M-V": {"on_each_member's_sign": {"agree": 2, "disagree": 0}, "on_each_pair's_order": {"agree": 0, "disagree": 0, "too_close_to_tell": 1}, "mean_difference": 1.8, "mean_absolute_difference_as_percent_of_the_mean_size": 8.1, "mean_absolute_difference_in_changes_between_members_as_percent_of_their_mean_size": null}, "LC-ωPBE-D3(BJ) against ωB97M-V": {"on_each_member's_sign": {"agree": 2, "disagree": 0}, "on_each_pair's_order": {"agree": 0, "disagree": 0, "too_close_to_tell": 1}, "mean_difference": 1.0, "mean_absolute_difference_as_percent_of_the_mean_size": 4.5, "mean_absolute_difference_in_changes_between_members_as_percent_of_their_mean_size": null}, "CCSD(T) against ωB97M-V": {"on_each_member's_sign": {"agree": 2, "disagree": 0}, "on_each_pair's_order": {"agree": 0, "disagree": 0, "too_close_to_tell": 1}, "mean_difference": -0.5, "mean_absolute_difference_as_percent_of_the_mean_size": 2.3, "mean_absolute_difference_in_changes_between_members_as_percent_of_their_mean_size": null}, "ωB97M-V in C-PCM against ωB97M-V": {"on_each_member's_sign": {"agree": 2, "disagree": 0}, "on_each_pair's_order": {"agree": 0, "disagree": 0, "too_close_to_tell": 1}, "mean_difference": 0.45, "mean_absolute_difference_as_percent_of_the_mean_size": 2.0, "mean_absolute_difference_in_changes_between_members_as_percent_of_their_mean_size": null}}}]}